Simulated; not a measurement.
{"formula": "GaSeF", "space_group": "Pnnm", "property": "Bader charges", "method": {"name": "r²SCAN+rVV10, with Bader's analysis of the density", "program": "our DFT code", "known_error": "In our tests on over 100 crystals, our DFT code's and VASP's mean charges of an element differed by 0.01 e in the median, and by about 0.3 e at most, in perchlorates, where our DFT code's match a calculation with all the electrons."}, "notes": ["A Bader charge is not an oxidation state: in a salt it's usually smaller, and in an alloy it also counts how the atoms share the space.", "Our own script averages the atoms' charges, and gives any maximum of the density on a bond between two like atoms of a non-metal or metalloid to those atoms.", "The remaining notes are on the crystal's structure and ground state.", "The gap in r²SCAN+rVV10 is typically 20 to 30% too narrow, by our tests."], "structure": {"cell": {"a": 5.15, "b": 11.728, "c": 3.801}, "sites": [["Ga", "4g", 0.0412, 0.1736, 0], ["Se", "4g", 0.1777, 0.6422, 0], ["F", "4g", 0.2138, 0.9288, 0]], "relaxed_in": "r²SCAN+rVV10", "starting_structure": "a calculated one from the Alexandria database"}, "values": {"mean_charges_e": {"Ga": 1.36, "Se": -0.6, "F": -0.76}, "mean_basin_volumes_Å3": {"Ga": 12.6, "Se": 29.1, "F": 15.6}}, "ground_state": {"method": "r²SCAN+rVV10", "program": "our DFT code", "energy_above_hull_meV_per_atom": 99, "magnetic_order": "none"}, "run_times": {"this_property": ["Our DFT code, r²SCAN+rVV10 single point with Bader charges (12 atoms, 180 k-points): 30 s on 4 vCPUs (AMD EPYC)."]}}